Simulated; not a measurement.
{"formula": "KCuFeS2", "space_group": "I-4m2", "property": "refractive index and optical absorption", "method": {"name": "r²SCAN by independent particles, moved to HSE06's gap, without excitons, local fields, phonons or spin–orbit coupling", "program": "dft", "known_error": "We have no test on magnets, and in our tests on 54 other crystals with direct gaps over 1.2 eV, it missed the refractive index measured below the gap by 3% on average."}, "notes": ["HSE06 can open a false gap in a magnetic chalcogenide, pnictide or intermetallic compound of V, Cr, Fe, Co or Ni that is really a metal, or make a real gap far too wide: in one of our tests three times the measured one.", "The onsets share the error of HSE06's gap. In our tests on 44 magnetic insulators of 3d metals, HSE06 missed the measured gap, mostly an edge of absorption, by 0.7 eV on average, and was usually too wide.", "The remaining notes are on the crystal's structure and ground state.", "r²SCAN's large moments can open a gap in a chalcogenide or pnictide of Fe, Co or Ni that is really a metal, as FeSe is, though a real gap may also be over twice as wide.", "r²SCAN can choose the wrong magnetic order, or give one to a crystal that really has none."], "caution": "Some of these results are doubtful; see the notes after them.", "values": {"refractive_index_at_long_wavelengths": 2.26, "electronic_permittivity": 5.12, "refractive_index_at_589_nm": 2.4, "refractive_index_at_589_nm_by_polarisation": {"across c": 2.47, "along c": 2.26}, "birefringence_at_long_wavelengths": 0.194, "birefringence_at_589_nm": 0.224, "abbe_number": null, "onset_of_direct_absorption_at_1_per_μm_eV": 2.74, "onset_above_band_gap_eV": 0.54, "onset_of_direct_absorption_at_10_per_μm_eV": 2.79, "direct_absorption_at_589_nm_per_μm": 0, "efficiency_of_an_ideal_solar_cell_0.5_μm_thick_by_direct_absorption_percent": 6.1}, "structure": {"cell": {"a": 3.897, "c": 13.057}, "sites": [["K", "2a", 0, 0, 0], ["Cu", "2c", 0, 0.5, 0.25], ["Fe", "2d", 0, 0.5, 0.75], ["S", "4e", 0, 0, 0.3514]], "relaxed_in": "r²SCAN", "starting_structure": "a calculated one from the Alexandria database"}, "ground_state": {"method": "r²SCAN", "program": "dft", "energy_above_hull_meV_per_atom": 50, "magnetic_order": "antiferromagnetic"}, "notes_on_the_results": {"notes": ["Every transition is moved up by 2.10 eV, which makes the least direct gap 2.74 eV, as in HSE06. The band gap in HSE06 is 2.19 eV, and without phonons nothing is absorbed between the two.", "The transition across r²SCAN's least direct gap is forbidden or nearly so: its Kane energy 2|p|²/m is under 0.01 eV. No transition at that point up to 3.0 eV higher has a mean Kane energy of 1 eV. But absorption is strong just above that gap, so the transition across the least direct gap doesn't describe the edge.", "Up to 10 eV, the mean ε₂, smoothed by 0.1 eV, has 8 peaks, of which the lowest in energy and the most prominent are 1.6 at 2.9 eV, 4.9 at 4.2 eV, 4.5 at 4.9 eV and 5.8 at 8.6 eV.", "The mean index rises by 0.1738 from 656 to 486 nm, for an Abbe number of 8.1, which doesn't count, since the crystal absorbs at or near those wavelengths.", "Sunlight (AM1.5G) offers 10.7 mA/cm² above the band gap of 2.19 eV, of which a film 500 nm thick on a mirror, with no reflection at its front, absorbs 3.5 by direct transitions. With only the radiative loss of a perfect absorber with that gap, a film's efficiency would be 6.1%. With so indirect a gap a real film also absorbs with a phonon's help, as silicon does, and could be far more efficient. That is as uncertain as the absorption near the edge.", "The shift exceeds the gap that it corrects, so the strength of the absorption near the edge is uncertain. Where that absorption is strong, the index is uncertain too, even at long wavelengths. In a magnet one shift for all transitions is crude, and those within an ion's own shell, which colour many such crystals, are missing. Its magnetic order, with its orbitals, has less symmetry than the given structure, and so adds to any difference between polarisations. Domains, or warmth, would average that part out.", "The order of its spins splits polarisations that the given structure makes alike, so the spread of the onsets is unsure, and the birefringence may owe something to that order.", "The remaining notes are on the crystal's structure and ground state.", "In its magnetic order, a distortion strains the crystal by up to 0.3%, which is averaged out in the structure that is given."]}, "run_times": {"this_property": ["HSE06 single point with band energies (10 atoms, 36 k-points, bands at 7 k-points, spin-polarised): 53 s on 16 vCPUs (AMD EPYC).", "r²SCAN single point with independent-particle optics (10 atoms, 288 k-points, 105 bands, k·p interpolation between the k-points, spin-polarised): 1.8 min on 16 vCPUs (Intel Xeon).", "r²SCAN single point with independent-particle optics (10 atoms, 288 k-points, 1 k-point for the optics, 25 empty bands, spin-polarised): 65 s on 16 vCPUs (Intel Xeon).", "Together these used 60 vCPU-minutes."]}}